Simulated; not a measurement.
{"formula": "Ba2Cu2Ga", "space_group": "R-3m", "property": "optical response and colour of a metal", "method": {"name": "r²SCAN+rVV10", "program": "dft", "known_error": "In our tests on 21 metals, its reflectance near 633 nm missed the measured one by 4 percentage points in the median, but by 19 to 28 in copper, TiN and AuAl₂, and in an earlier test by 38 in VN."}, "notes": ["The spectrum is that of independent particles, without local fields or spin–orbit coupling. The free electrons' damping isn't calculated, but taken as 0.1 eV. The transitions between bands are smeared by 0.1 eV, and their lifetimes, which would smooth peaks and dips, are left out.", "A reflectance is a flat surface's at normal incidence, and the colour is that of its mirror reflection in daylight. They and ε are means over polarisations. The film is free-standing and has that mean ε, and the sunlight is AM1.5G. The sphere is far smaller than the wavelength, and a value for a range is a mean over photon energy.", "r²SCAN+rVV10 puts the filled d bands of Cu too high, so any transitions from them begin too low, in a true metal by some tenths of an eV. These are the figures of the magnetic order that is given, and can change much with that order. The plasma energy and colour can be far off if the moments are false. Local fields would change ε most for light polarised perpendicular to its layers.", "The lowest plasmon is taken as the first energy at which ε₁ rises through zero with an ε₂ under 2, or under 5 if that zero is sharp. The strongest peak of energy loss can lie far higher. Over 8 eV ε₁ often grazes zero, so the plasmon can be many eV wide, and another zero could have counted. Its energy hasn't been tested against measurement."], "caution": "The crystal's structure or ground state is in some doubt; see the notes after the results.", "values": {"unscreened_plasma_energy_of_free_electrons_eV": 3.79, "least_unscreened_plasma_energy_over_polarisations_eV": 2.34, "polarisation_of_plasmon_and_onset": "across c", "lowest_plasmon_eV": 8.87, "interband_onset_eV": null, "reflectance_percent": {"450 nm": 45, "550 nm": 47, "633 nm": 52, "650 nm": 53}, "permittivity_at_633_nm": {"ε1": -2.9, "ε2": 8.9}, "interband_ε2": {"0.5 eV": 43, "0.75 eV": 28, "1 eV": 23, "1.25 eV": 16, "1.5 eV": 12, "2 eV": 8.7, "3 eV": 5.9, "5 eV": 3.7}, "plasmonic_quality_−ε1/ε2_at_633_nm": 0.33, "colour_CIELAB": {"L*": 75, "a*": 0, "b*": 3, "C*": 3}, "sunlight_absorbed_by_an_opaque_piece_percent": 44, "daylight_through_a_10_nm_film_percent": 42, "width_of_hyperbolic_range_eV": 0.0, "absorption_of_a_small_sphere_in_water_um2_per_um3": {"400 to 700 nm": 32, "700 to 1350 nm": 8.0}, "mean_interband_ε2_from_800_to_2500_nm": 23}, "structure": {"cell": {"a": 4.278, "c": 28.274}, "sites": [["Ba", "6c", 0, 0, 0.4285], ["Cu", "6c", 0, 0, 0.3199], ["Ga", "3a", 0, 0, 0]], "relaxed_in": "r²SCAN+rVV10", "starting_structure": "a calculated one from the Alexandria database"}, "ground_state": {"method": "r²SCAN+rVV10", "program": "dft", "energy_above_hull_meV_per_atom": 29, "magnetic_order": "ferromagnetic", "kind_of_order_is_decided_in_this_method": false}, "notes_on_the_results": {"notes": ["The free electrons' plasma energy is 3.79 eV (4.3 across c and 2.3 along c). The plasmon is given for light polarised across c, where the crystal conducts best. With the transitions between bands, the lowest plasmon lies at 8.87 eV, where that polarisation's ε₁ rises through zero and ε₂, with the free electrons' part, is 0.92.", "For light polarised across c, the ε₂ of the transitions between bands is already over 1 at 0.3 eV, the lowest energy that is looked at, so no onset is given. A clear window, in which it stays under 1 just above the plasmon, is looked for only where the plasmon lies under 5 eV.", "At 633 nm, by axis, ε is −5.7 + 8.1i across c and 2.6 + 10i along c. Depending on the polarisation, it reflects 58% across c and 39% along c, a contrast of 19 points.", "The absorption of a small sphere of it in water has no strong, clear peak between 0.5 and 5 eV, but rises to 118 μm² per μm³ by 5 eV. The sphere's plasmon needs ε₁ near −3.5 and a small ε₂.", "From 2.53 eV to 3.71 eV, ε₁ is negative for one polarisation and positive for another, and that is the widest of several such stretches. But to count as hyperbolic it has to be larger in size than ε₂ in both, and no such range is 0.05 eV wide. Within that stretch it comes nearest at 3.25 eV, where ε is −1.2 + 4.6i across c and 1.9 + 7.6i along c.", "The remaining notes are on the crystal's structure and ground state.", "An estimate puts this formula's other structure higher. It rests on a stored DFT result in the DFT code's r²SCAN, shifted by a fit to the scale of the DFT code's r²SCAN+rVV10. Only the shift depends on a structure that a learned potential relaxed.", "The magnetic order is undecided, since no order with opposed spins was tried. DFT often gives a metal weak moments that the real one lacks, so this one's may not be real."]}, "run_times": {"this_property": ["r²SCAN+rVV10 single point with independent-particle optics (5 atoms, 722 k-points, 361-point k-mesh for the optics, 88 bands, k·p interpolation between the k-points, spin-polarised): 37 s on 16 vCPUs (AMD EPYC)."]}}